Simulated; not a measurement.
{"material": "amorphous SiO₂/largely crystalline HfO₂ with an oxide layer of Mg", "family": "dipole layers between amorphous silica and largely crystalline hafnia", "design": {"dopant": "Mg", "codopant": null, "share": 50}, "added_cations_1e14_per_cm2": {"Mg": 7.26}, "method": "Learned potentials made this structure. NEP89 quenched the two films, and PET-MAD relaxed them, and then, with every mass set to 25 u, melted the middle of the stack at 5000 K, held it at 3200 K for 4.5 ps, cooled it to 1400 K in 9 ps and then to 100 K, and relaxed it. r²SCAN at 500 eV (PAW, Γ point, dipole correction) then relaxed it for up to 12 steps, towards 0.12 eV/Å. Atoms tagged 0 stayed where the potentials put them, and those tagged 2 moved as one body. A threshold shift is the vacuum step of a blank, which is the same stack with a layer of HfO₂, less this stack's.", "check_against_measurements": "This method missed its check: for six elements, differences between mean shifts were 0.32 V off, where 0.25 was allowed and predicting no change gives 0.44. That supports a large change's direction, and not its size. The other quantities are unchecked.", "limits": "There is no silicon channel, gate metal or fixed charge, and the layer was put at the interface by hand. The potentials have no explicit long-range electrostatics. PET-MAD's energies favour large dipoles more than r²SCAN's do, so it probably exaggerates differences between layers. The slab's free faces can set its gap.", "note": "This is one small glass. Its step scatters by about 0.8 V from glass to glass, so only the mean of many is a prediction. A state's shares are as the DFT code divides it among the atoms, and another division would give other shares.", "caution": "Some of these results are doubtful; see the notes after them.", "zero_of_the_shifts": "The blank only adds HfO₂ to HfO₂, which should shift nothing, yet its vacuum step lies 0.26 ± 0.05 V from that of the stack with no layer, for an unknown cause. So the zero of these shifts is unsure by about that much, and those from the blank were mostly more negative than the measured ones.", "threshold_shift_of_all_cells_V": {"mean": -0.404, "standard_error": 0.085, "cells": 128, "mean_from_the_stack_with_no_layer": -0.139}, "r2SCAN": {"vacuum_step_hafnia_less_silica_eV": -1.015, "slab_gap_eV": 4.413, "highest_filled_state_shares": {"O": 0.96, "Si": 0.0, "Hf": 0.03, "Mg": 0.01}, "lowest_empty_state_shares": {"O": 0.47, "Si": 0.02, "Hf": 0.46, "Mg": 0.05}, "threshold_shift_V": -0.251, "largest_force_left_eV_per_angstrom": 0.083, "dopants": {"Mg": {"effective_coordination_number": 4.05, "oxygen_bond_angstrom": 2.021, "share_of_its_oxygens_on_Si": 0.46, "share_of_its_oxygens_on_Hf": 0.75}}, "Si_O_Si_bridges": 42, "oxygens_on_one_Si": 12, "O_O_bonds": 0}, "structure_from_the_learned_potentials": {"cell_angstrom": [10.5, 10.5, 28.0], "elements": "O O Si O O O O O O Si Si O Si Si Si O O O Si O O O Si O O O Si Si O O Si O O O Si O Si O O Si O O O O O Si O Si O Si Si O O Si Si Si O O O O O Si O O O O Si Si O O O O Hf O O Hf Hf O O Hf O O O Hf O O O O O O O O O Hf O O O Hf Hf O O Hf O Hf O O Hf O Hf O Hf O O O Hf O Hf Hf O O O O O Hf Hf O Hf Hf Hf Hf O O O O O O Hf O O O O Hf O O O Mg O Mg O Mg Mg Mg O O Mg O O Mg O Mg", "tags": "0111101110000010111110111110000101101110001000100110001101101110110101012112212111112221121122221122211112222121211112222211211211111122112222221111111111111111", "positions_angstrom": [[4.499, 5.243, 8.004], [1.813, 2.648, 9.873], [5.494, 4.335, 11.92], [1.11, 8.668, 14.84], [0.3, 8.64, 9.789], [5.368, 9.921, 7.834], [8.504, 5.646, 14.503], [9.07, 0.146, 9.862], [8.499, 8.494, 8.226], [0.792, 3.009, 8.655], [7.914, 2.068, 6.38], [8.447, 5.785, 8.514], [2.76, 0.124, 5.64], [0.438, 2.083, 5.87], [7.832, 7.205, 9.059], [2.792, 8.955, 5.227], [1.366, 3.936, 12.1], [5.112, 7.137, 14.265], [0.425, 5.239, 12.335], [6.226, 7.02, 9.074], [2.402, 1.524, 12.369], [0.823, 3.657, 5.485], [3.768, 8.339, 10.816], [5.86, 1.057, 9.814], [6.014, 9.484, 14.594], [7.897, 2.264, 10.902], [1.419, 2.411, 11.471], [3.788, 9.513, 8.028], [1.086, 4.467, 7.936], [6.609, 2.054, 5.375], [2.963, 7.455, 6.057], [4.917, 8.484, 11.974], [4.731, 3.863, 5.75], [6.813, 4.95, 12.631], [4.992, 5.993, 9.368], [4.02, 1.155, 5.222], [0.748, 7.992, 11.217], [8.392, 7.87, 10.476], [2.318, 8.428, 11.587], [8.201, 5.135, 7.057], [9.337, 1.757, 5.627], [6.716, 5.608, 6.488], [10.456, 1.669, 11.521], [8.079, 3.522, 7.084], [2.84, 0.066, 7.259], [6.01, 0.874, 8.25], [5.435, 4.828, 10.396], [5.057, 2.26, 5.908], [9.622, 5.495, 6.286], [9.304, 1.694, 10.375], [6.491, 1.499, 11.211], [3.342, 8.028, 7.534], [1.396, 0.926, 5.18], [5.08, 5.308, 6.475], [7.447, 9.699, 15.373], [8.21, 4.537, 13.336], [7.493, 1.018, 7.571], [8.067, 0.592, 14.814], [4.202, 4.602, 12.841], [1.676, 6.366, 6.074], [3.869, 6.874, 10.13], [4.935, 8.637, 13.616], [9.807, 2.814, 9.311], [4.261, 6.503, 5.677], [3.663, 9.466, 9.661], [9.406, 4.635, 12.254], [0.707, 5.04, 6.424], [9.229, 9.06, 9.609], [0.707, 1.94, 7.452], [5.571, 2.696, 11.935], [5.08, 1.998, 7.521], [6.613, 0.408, 12.316], [9.033, 4.743, 21.281], [5.749, 2.35, 18.884], [4.916, 1.756, 14.667], [3.781, 2.156, 22.387], [7.281, 2.157, 22.389], [7.24, 9.962, 16.983], [5.53, 6.105, 22.762], [3.922, 5.421, 14.783], [2.235, 10.136, 19.247], [5.511, 5.013, 19.1], [5.685, 9.986, 19.253], [1.698, 7.971, 16.556], [0.277, 8.879, 21.005], [9.034, 3.3, 22.811], [3.781, 8.878, 21.002], [1.725, 2.083, 18.339], [5.205, 7.484, 18.451], [3.785, 6.157, 20.803], [9.06, 4.946, 19.169], [0.312, 6.418, 16.793], [7.275, 8.877, 21.004], [9.026, 9.991, 21.288], [7.279, 6.158, 20.803], [9.026, 0.857, 22.761], [1.83, 5.075, 19.108], [10.428, 6.212, 18.762], [5.529, 9.995, 21.291], [7.285, 3.628, 20.995], [2.03, 3.298, 22.805], [0.49, 0.482, 18.609], [2.692, 3.875, 14.867], [5.893, 3.814, 17.438], [8.79, 7.528, 18.601], [0.281, 6.159, 20.802], [5.534, 4.745, 21.28], [5.53, 0.86, 22.768], [0.278, 7.402, 22.391], [8.946, 10.465, 19.118], [3.779, 7.403, 22.391], [3.491, 8.963, 16.533], [9.025, 8.546, 22.816], [4.223, 0.63, 17.54], [8.97, 2.166, 15.831], [2.517, 7.609, 18.584], [7.003, 6.613, 18.788], [0.279, 2.155, 22.385], [2.029, 6.103, 22.758], [3.783, 3.627, 20.993], [2.029, 0.856, 22.758], [0.277, 0.908, 20.802], [0.039, 3.485, 15.966], [7.017, 0.826, 18.635], [7.276, 7.402, 22.392], [0.607, 6.0, 13.753], [1.957, 2.94, 16.517], [2.029, 9.99, 21.286], [3.931, 0.319, 15.604], [3.556, 5.895, 18.471], [3.787, 3.728, 17.517], [7.487, 2.442, 17.096], [2.233, 1.272, 15.516], [3.621, 9.537, 13.919], [3.787, 0.908, 20.804], [2.029, 8.546, 22.814], [3.922, 9.212, 18.475], [10.019, 0.986, 16.91], [7.276, 0.908, 20.805], [0.281, 3.628, 20.991], [5.526, 8.549, 22.82], [2.033, 4.742, 21.28], [9.03, 6.105, 22.76], [5.532, 3.302, 22.806], [8.079, 3.084, 14.065], [9.032, 9.095, 17.487], [8.409, 8.397, 15.307], [1.759, 9.674, 13.243], [0.652, 6.371, 11.179], [3.731, 1.991, 18.972], [9.99, 7.87, 14.076], [3.559, 2.66, 13.488], [5.526, 4.656, 15.507], [3.105, 6.241, 16.443], [10.284, 5.278, 15.355], [7.13, 5.546, 17.159], [0.014, 8.75, 12.423], [6.644, 1.598, 13.823], [0.465, 9.154, 17.625], [6.837, 6.265, 15.316]]}, "structure_after_r2SCAN": {"cell_angstrom": [10.5, 10.5, 28.0], "elements": "O O Si O O O O O O Si Si O Si Si Si O O O Si O O O Si O O O Si Si O O Si O O O Si O Si O O Si O O O O O Si O Si O Si Si O O Si Si Si O O O O O Si O O O O Si Si O O O O Hf O O Hf Hf O O Hf O O O Hf O O O O O O O O O Hf O O O Hf Hf O O Hf O Hf O O Hf O Hf O Hf O O O Hf O Hf Hf O O O O O Hf Hf O Hf Hf Hf Hf O O O O O O Hf O O O O Hf O O O Mg O Mg O Mg Mg Mg O O Mg O O Mg O Mg", "tags": "0111101110000010111110111110000101101110001000100110001101101110110101012112212111112221121122221122211112222121211112222211211211111122112222221111111111111111", "positions_angstrom": [[4.499, 5.243, 8.004], [1.808, 2.65, 9.87], [5.443, 4.337, 11.937], [0.936, 8.689, 14.858], [0.266, 8.634, 9.762], [5.368, 9.921, 7.834], [8.427, 5.638, 14.526], [9.047, 0.142, 9.839], [8.467, 8.487, 8.208], [0.792, 3.009, 8.655], [7.914, 2.068, 6.38], [8.447, 5.785, 8.514], [2.76, 0.124, 5.64], [0.438, 2.083, 5.87], [7.81, 7.201, 9.049], [2.792, 8.955, 5.227], [1.282, 3.95, 12.072], [5.006, 7.161, 14.267], [0.339, 5.244, 12.32], [6.208, 7.01, 9.071], [2.385, 1.567, 12.372], [0.823, 3.657, 5.485], [3.712, 8.346, 10.811], [5.86, 1.056, 9.812], [5.869, 9.528, 14.614], [7.895, 2.258, 10.886], [1.395, 2.425, 11.464], [3.788, 9.513, 8.028], [1.086, 4.467, 7.936], [6.609, 2.054, 5.375], [2.963, 7.455, 6.057], [4.835, 8.517, 11.986], [4.731, 3.863, 5.75], [6.742, 4.986, 12.652], [4.967, 5.995, 9.374], [4.02, 1.155, 5.222], [0.684, 7.976, 11.195], [8.363, 7.875, 10.463], [2.252, 8.404, 11.565], [8.201, 5.135, 7.057], [9.337, 1.757, 5.627], [6.716, 5.608, 6.488], [10.449, 1.644, 11.504], [8.079, 3.522, 7.084], [2.84, 0.066, 7.259], [6.01, 0.874, 8.25], [5.387, 4.837, 10.413], [5.057, 2.26, 5.908], [9.622, 5.495, 6.286], [9.298, 1.686, 10.362], [6.491, 1.502, 11.21], [3.342, 8.028, 7.534], [1.396, 0.926, 5.18], [5.08, 5.308, 6.475], [7.314, 9.706, 15.386], [8.133, 4.541, 13.35], [7.493, 1.018, 7.571], [7.963, 0.589, 14.838], [4.148, 4.59, 12.859], [1.676, 6.366, 6.074], [3.841, 6.888, 10.116], [4.818, 8.659, 13.627], [9.804, 2.811, 9.304], [4.261, 6.503, 5.677], [3.632, 9.474, 9.656], [9.319, 4.645, 12.259], [0.707, 5.04, 6.424], [9.197, 9.058, 9.587], [0.707, 1.94, 7.452], [5.58, 2.705, 11.936], [5.08, 1.998, 7.521], [6.604, 0.41, 12.316], [8.882, 4.799, 21.304], [5.608, 2.39, 18.912], [4.83, 1.758, 14.675], [3.63, 2.212, 22.41], [7.13, 2.213, 22.412], [7.108, 9.965, 16.996], [5.379, 6.162, 22.785], [3.824, 5.451, 14.793], [2.096, 10.175, 19.263], [5.386, 5.057, 19.126], [5.541, 10.027, 19.276], [1.556, 7.992, 16.568], [0.126, 8.936, 21.028], [8.883, 3.357, 22.834], [3.63, 8.935, 21.025], [1.59, 2.104, 18.33], [5.052, 7.524, 18.47], [3.634, 6.213, 20.826], [8.931, 4.972, 19.189], [0.188, 6.426, 16.813], [7.124, 8.934, 21.027], [8.874, 10.048, 21.311], [7.128, 6.215, 20.826], [8.875, 0.913, 22.784], [1.688, 5.122, 19.132], [10.287, 6.245, 18.782], [5.378, 10.051, 21.314], [7.134, 3.685, 21.018], [1.879, 3.354, 22.828], [0.352, 0.51, 18.624], [2.596, 3.904, 14.882], [5.769, 3.851, 17.468], [8.645, 7.556, 18.637], [0.13, 6.216, 20.825], [5.382, 4.801, 21.303], [5.378, 0.916, 22.791], [0.127, 7.458, 22.414], [8.798, 10.511, 19.14], [3.628, 7.459, 22.414], [3.335, 8.999, 16.55], [8.874, 8.603, 22.839], [4.122, 0.658, 17.543], [8.845, 2.177, 15.847], [2.375, 7.637, 18.583], [6.845, 6.661, 18.811], [0.128, 2.212, 22.408], [1.878, 6.159, 22.781], [3.632, 3.683, 21.016], [1.878, 0.913, 22.781], [0.126, 0.964, 20.825], [-0.069, 3.485, 15.964], [6.859, 0.863, 18.649], [7.124, 7.459, 22.415], [0.528, 6.013, 13.734], [1.838, 2.952, 16.513], [1.878, 10.046, 21.309], [3.828, 0.329, 15.614], [3.413, 5.919, 18.48], [3.659, 3.77, 17.546], [7.349, 2.473, 17.094], [2.138, 1.29, 15.522], [3.486, 9.528, 13.928], [3.636, 0.964, 20.827], [1.878, 8.602, 22.837], [3.778, 9.238, 18.493], [9.884, 0.991, 16.919], [7.125, 0.965, 20.828], [0.13, 3.684, 21.014], [5.375, 8.606, 22.843], [1.882, 4.798, 21.303], [8.878, 6.161, 22.783], [5.381, 3.359, 22.829], [7.992, 3.082, 14.058], [8.889, 9.135, 17.544], [8.232, 8.375, 15.279], [1.632, 9.642, 13.261], [0.567, 6.36, 11.148], [3.593, 2.023, 18.976], [9.844, 7.88, 14.06], [3.482, 2.69, 13.529], [5.406, 4.684, 15.533], [2.972, 6.264, 16.44], [10.222, 5.289, 15.352], [6.991, 5.598, 17.186], [-0.063, 8.731, 12.397], [6.554, 1.604, 13.824], [0.321, 9.165, 17.656], [6.762, 6.292, 15.331]]}, "notes_on_the_results": {"known_limit": "The melt's height was fixed by an assumed volume for each oxide, mostly near its crystal's, so the added thickness largely repeats that input, and says little about which volumes suit a glass. Also, the blank's own HfO₂ opens about two Si–O–Si bridges a cell, and leaves about four more oxygens on one Si, so a gain in bridges against the blank needn't mean that a layer makes any. "}, "run_times": ["melt and quench of 2 cells with the learned potential PET-MAD, 64 runs (160 atoms): 1,959 to 4,689 s each on 4 vCPUs (AMD EPYC, Intel Xeon).", "r²SCAN relaxation, 128 runs (160 atoms): 95 to 532 s each on 16 vCPUs (AMD EPYC, Intel Xeon).", "HSE06 single point, 4 runs (160 atoms): 400 to 609 s each on 16 vCPUs (AMD EPYC, Intel Xeon)."]}